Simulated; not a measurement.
{"formula": "Rb2MgSnF6", "space_group": "Fm-3m", "property": "Bader charges", "method": {"name": "r²SCAN, with Bader's analysis of the density", "program": "our DFT code", "known_error": "In our tests on over 100 crystals, our DFT code's and VASP's mean charges of an element differed by 0.01 e in the median, and by about 0.3 e at most, in perchlorates, where our DFT code's match a calculation with all the electrons."}, "notes": ["A Bader charge is not an oxidation state: in a salt it's usually smaller, and in an alloy it also counts how the atoms share the space.", "Our own script averages the atoms' charges, and gives any maximum of the density on a bond between two like atoms of a non-metal or metalloid to those atoms.", "The values leave out spin–orbit coupling.", "The remaining notes are on the crystal's structure and ground state.", "The gap of a halide in r²SCAN is typically 25 to 35% too narrow, by our tests."], "values": {"mean_charges_e": {"Rb": 0.9, "Mg": 1.79, "Sn": 1.65, "F": -0.87}, "mean_basin_volumes_Å3": {"Rb": 24.8, "Mg": 4.5, "Sn": 18.2, "F": 15.6}}, "structure": {"cell": {"a": 8.716}, "sites": [["Rb", "8c", 0.25, 0.25, 0.25], ["Mg", "4a", 0, 0, 0], ["Sn", "4b", 0.5, 0.5, 0.5], ["F", "24e", 0.229, 0, 0]], "relaxed_in": "r²SCAN", "starting_structure": "a calculated one from the Alexandria database"}, "ground_state": {"method": "r²SCAN", "program": "our DFT code", "energy_above_hull_meV_per_atom": 78, "magnetic_order": "none"}, "run_times": {"this_property": ["Our DFT code, r²SCAN single point with Bader charges (10 atoms, 6×6×6 k-mesh): 8 s on 4 vCPUs (Intel Xeon)."]}}